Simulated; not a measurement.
{"formula": "Ru4Rh7Pt", "space_group": "P-1", "property": "Mössbauer parameters", "of": {"nucleus": "99Ru"}, "method": {"name": "r²SCAN", "program": "dft", "known_error": "In our tests its isomer shifts missed 11 measured ones by 0.06 mm/s on average, of a range of 1.9."}, "notes": ["The parameters are for atoms at rest. Velocities are for the γ ray of 89.4 keV. The coupling is eQVzz, for the excited level's tabulated quadrupole moment Q of +231 mb (Stone, IAEA, INDC(NDS)-0833, 2021). A site's number counts its element's sites in the structure's order.", "The isomer shift is against Ru metal, from the density at the nucleus by a straight line that is fitted to the measured shifts of 11 sites. Four of those are complex ions, which we calculated in salts of our own choice. We haven't compared this nucleus's calculated couplings with measured ones.", "Spin–orbit coupling is left out, which can move the gradients at and beside Pt. In our tests it moved some heavy elements' by next to nothing, and Bi's in Bi₂Se₃ by over half."], "structure": {"cell": {"a": 4.658, "b": 5.383, "c": 7.116, "alpha": 79.02, "beta": 71.02, "gamma": 89.99}, "sites": [["Ru", "2i", 0.0018, 0.6691, 0.3393], ["Ru", "2i", 0.5004, 0.9141, 0.3352], ["Rh", "1a", 0, 0, 0], ["Rh", "2i", 0.0051, 0.836, 0.6604], ["Rh", "2i", 0.4938, 0.4149, 0.3398], ["Rh", "2i", 0.4947, 0.7547, 0.0004], ["Pt", "1c", 0, 0.5, 0]], "relaxed_in": "r²SCAN", "starting_structure": "a calculated one from the Alexandria database"}, "values": {"sites": {"Ru1": {"isomer_shift_mm_per_s": -0.06, "quadrupole_coupling_mm_per_s": -0.1, "Vzz_1e21_V_per_m2": -1.24, "asymmetry": 0.78, "Vzz_axis": "towards a neighbouring Rh"}, "Ru2": {"isomer_shift_mm_per_s": -0.05, "quadrupole_coupling_mm_per_s": -0.1, "Vzz_1e21_V_per_m2": -1.26, "asymmetry": 0.69, "Vzz_axis": "along its bonds to Rh and Ru"}}, "mean_isomer_shift_mm_per_s": -0.06}, "ground_state": {"method": "r²SCAN", "program": "dft", "energy_above_hull_meV_per_atom": 33, "magnetic_order": "none"}, "notes_on_the_results": {"notes": ["At Ru1, a coarser mesh of k-points changes the quadrupole coupling by 0.01 mm/s.", "At Ru2, a coarser mesh of k-points changes the quadrupole coupling by 0.01 mm/s.", "By Löwdin's projections, Ru1's d orbitals hold 7.17 electrons, and dxy + dx²−y² − (dxz + dyz)/2 − dz² is −0.02, with z along the axis of Vzz; Ru2's d orbitals hold 7.17 electrons, and dxy + dx²−y² − (dxz + dyz)/2 − dz² is −0.02, with z along the axis of Vzz. These counts move charge from anions to cations, so they compare only between sites with like neighbours, and to about 0.03 electron. A positive imbalance makes Vzz more positive, but uneven p orbitals, which aren't counted, often outweigh it."]}, "run_times": {"this_property": ["r²SCAN single point with electric field gradients, 2 runs (12 atoms): 28 s (540 k-points) and 1.7 min (1,152 k-points) on 16 vCPUs.", "r²SCAN single point (12 atoms, 540 k-points): 96 s on 16 vCPUs (Intel Xeon).", "Together these used 61 vCPU-minutes."]}}